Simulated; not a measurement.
{"formula": "NiU3O10", "space_group": "P-1", "property": "orbital make-up of the electronic states", "method": {"name": "r²SCAN+U (U = 2.4 eV on Ni and 1 eV on uranium), with Löwdin's projections of the states", "program": "dft", "known_error": "We haven't tested it with a U on an f shell, and without a U another choice of orbitals often changes a share by 10 to 60% of itself, and typically moves a centre by 0.1 eV, or by 0.3 for an early metal's d and 0.7 for a metal's p."}, "notes": ["The DFT code projects the states on free atoms' orbitals, made orthogonal by Löwdin's method, and our own script averages over energy, so counts and shares are approximate.", "A shell's centre is the mean energy of the middle 80% of its filled states, over all its element's atoms, and its marks are the means around their 10% and 90% points. Its count includes its share of the bonds, so a formally empty shell has one too.", "What a shell has below the lowest energy that is counted, as in the 2s bands of N, O and F, is left out, so its count can be short.", "Energies are from the valence-band top, and states are counted down to −12 eV. A shell may have gaps between its marks, so its centre is a mean and needn't be a level. Weight in a distant band can pull a mark far out, and the centre too.", "The U lowers the filled states of the shell that it acts on and raises the empty ones, so these figures depend on its size.", "In reality the 5f states of U are much changed by spin–orbit coupling and by correlation, which are left out, so their figures are only a rough guide.", "The shares of the highest filled and the lowest empty state are means over any states that are degenerate with them. Those within 0.3 eV can differ, since a flatter band nearby can outweigh that state.", "The rest of the states lies in shells that aren't named, such as most elements' outer s, or in no orbital, as between the atoms. Most metals' empty p shells aren't projected on, so their neighbours' counts and shares take in part of that weight.", "The d shell of U is wide enough to take in part of the neighbours' states, so its weight in the filled states can be too high.", "The remaining notes are on the crystal's structure and ground state.", "In our tests on oxides of divalent Mn or Ni, the gap in r²SCAN with a U was mostly too narrow, by up to 1.8 eV.", "With spin–orbit coupling a gap in r²SCAN+U is usually too narrow, so it needn't be nearer the real one than the gap without.", "r²SCAN+U can choose the wrong magnetic order, or give one to a crystal that really has none."], "values": {"filled_shells": {"Ni 3d": {"electrons_per_atom": 8.1, "centre_eV": -2.44, "lower_mark_eV": -4.8, "upper_mark_eV": -0.7}, "U 6d": {"electrons_per_atom": 1.6, "centre_eV": -3.57, "lower_mark_eV": -4.9, "upper_mark_eV": -1.9}, "U 5f": {"electrons_per_atom": 2.4, "centre_eV": -2.19, "lower_mark_eV": -3.7, "upper_mark_eV": -0.7}, "O 2p": {"electrons_per_atom": 4.5, "centre_eV": -2.62, "lower_mark_eV": -4.5, "upper_mark_eV": -0.8}}, "shares_within_0.3_eV_of_the_valence_band_top_percent": {"O 2p": 66, "U 5f": 14, "Ni 3d": 12, "U 6d": 2, "the rest": 6}, "shares_within_0.3_eV_of_the_conduction_band_bottom_percent": {"U 5f": 97, "O 2p": 1, "U 6d": 1, "the rest": 1}, "shares_of_the_highest_filled_state_percent": {"O 2p": 68, "U 5f": 14, "Ni 3d": 12, "U 6d": 1, "the rest": 6}, "shares_of_the_lowest_empty_state_percent": {"U 5f": 99}}, "structure": {"cell": {"a": 5.497, "b": 5.554, "c": 7.569, "alpha": 70.76, "beta": 70.64, "gamma": 73.11}, "sites": [["Ni", "1a", 0, 0, 0], ["U", "1b", 0, 0, 0.5], ["U", "2i", 0.4717, 0.5526, 0.2265], ["O", "2i", 0.0881, 0.9196, 0.2524], ["O", "2i", 0.2265, 0.3334, 0.3513], ["O", "2i", 0.2869, 0.2356, 0.8715], ["O", "2i", 0.3088, 0.69, 0.9628], ["O", "2i", 0.3212, 0.7153, 0.531]], "relaxed_in": "r²SCAN+U (U = 2.4 eV on Ni and 1 eV on uranium)", "starting_structure": "a calculated one from the Open Quantum Materials Database"}, "ground_state": {"method": "r²SCAN+U", "program": "dft", "energy_above_hull_meV_per_atom": 0, "magnetic_order": "antiferromagnetic"}, "run_times": {"this_property": ["r²SCAN+U single point with density of states (28 atoms, 60 k-points, 528-point k-mesh for the density of states, spin-polarised): 5.2 min on 16 vCPUs (AMD EPYC)."]}}